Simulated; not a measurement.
{"formula": "Mg2RhIr", "space_group": "Cm", "property": "relaxed structure and formation energy", "method": {"name": "r²SCAN", "program": "dft", "known_error": "On alloys and other crystals with few anions or none in our tests, it missed measured formation enthalpies by 0.05 eV per atom and volumes by 1.5% on average. Its competing phases and elements may have used any of our builds. Put on one zero, their energies agreed within 0.13 meV per atom in nine of ten, but about one magnetic run in fifty ended in another state."}, "notes": ["A learned potential took the relaxation's first steps, and DFT finished it. No distortion of lower symmetry was looked for, except any that an order of spins or orbitals brings, so the crystal may be unstable against one.", "The values with spin–orbit coupling rest on a further run, with no atom moved. All the others leave it out.", "The hull is built from a list of measured and predicted phases of these elements, in the same method. Most of those were relaxed by a learned potential and then loosely by DFT, which in a few left the potential's cell as it was.", "In our tests the cohesive energies of 22 transition metals missed by 0.4 eV per atom on average, and a compound carries its elements' errors in proportion.", "The states at the Fermi level are averaged over about 0.1 eV.", "A label such as Mg1 counts that element's sites, in the structure's order.", "The formation energy is relative to hcp Mg, fcc Rh and fcc Ir."], "structure": {"cell": {"a": 9.895, "b": 2.867, "c": 4.637, "beta": 111.65}, "sites": [["Mg", "2a", 0, 0, 0], ["Mg", "2a", 0.2174, 0, 0.6068], ["Rh", "2a", 0.4671, 0, 0.4915], ["Ir", "2a", 0.7503, 0, 0.1181]], "relaxed_in": "r²SCAN", "before_relaxation": {"source": "a calculated one from the Alexandria database", "space_group": "Cm", "cell": {"a": 9.99, "b": 2.879, "c": 4.698, "beta": 111.89}, "sites": [["Mg", "2a", 0, 0, 0], ["Mg", "2a", 0.2192, 0, 0.6041], ["Rh", "2a", 0.4686, 0, 0.4915], ["Ir", "2a", 0.7506, 0, 0.1149]]}}, "values": {"formation_energy_eV_per_atom": -0.402, "energy_above_hull_meV_per_atom": 31, "cohesive_energy_eV_per_atom": 4.4, "band_gap_eV": 0.0, "states_at_fermi_level_per_eV_per_atom": 0.28, "unenhanced_sommerfeld_coefficient_mJ_per_K2_per_mol_of_atoms": 0.65, "density_g_per_cm3": 9.34, "volume_Å3_per_atom": 15.28, "magnetic_order": "none", "formation_energy_with_spin_orbit_eV_per_atom": -0.396, "band_gap_with_spin_orbit_eV": 0.0, "states_at_fermi_level_with_spin_orbit_per_eV_per_atom": 0.28, "dimensions_of_bonding": 3, "is_polar": true, "nearest_neighbours_Å": {"Rh–Ir": 2.63, "Mg–Rh": 2.67, "Mg–Ir": 2.69}, "neighbours": {"Mg1": "4 Rh (2 at 2.67 and 2 at 2.81 Å), 3 Ir (1 at 2.72 and 2 at 2.74 Å) and 5 Mg (1 at 2.84, 2 at 2.87 and 2 at 3.07 Å)", "Mg2": "4 Ir (2 at 2.69 and 2 at 2.80 Å), 3 Rh (1 at 2.71 and 2 at 2.74 Å) and 5 Mg (1 at 2.84, 2 at 2.87 and 2 at 3.07 Å)", "Rh": "2 Ir at 2.63 Å, 7 Mg at 2.67 to 2.81 Å and 2 Rh at 2.87 Å", "Ir": "2 Rh at 2.63 Å, 7 Mg at 2.69 to 2.80 Å and 2 Ir at 2.87 Å"}, "lowest_mixture_of_other_formulas": [{"formula": "MgIr", "space_group": "Cmce", "share_of_atoms": 0.5, "formation_energy_eV_per_atom": -0.401, "structure_is_from": "the Materials Project"}, {"formula": "MgRh", "space_group": "Pm-3m", "share_of_atoms": 0.5, "formation_energy_eV_per_atom": -0.467, "structure_is_from": "the Materials Project"}], "energy_above_that_mixture_meV_per_atom": 31}, "notes_on_the_results": {"notes": ["Another structure of this formula, one from the Materials Project in space group Fm-3m, lies 21 meV per atom above the crystal.", "No lower state came from starting with parallel or opposed spins.", "Its electrons could fill whole bands, but these overlap the next by at least 1.75 eV."]}, "run_times": {"relaxation_and_ground_state": ["The learned potential PET-MAD, first guess at the structure, which DFT may not use (4 atoms): 14 s on 4 vCPUs (AMD EPYC).", "r²SCAN single point, 8 runs: from 8 s (4 atoms, 540 k-points, light settings) to 27 s (8 atoms, 288 k-points, spin-polarised, light settings) on 4 vCPUs (AMD EPYC), summing to 2.0 min.", "r²SCAN single point, 2 runs (8 atoms, 288 k-points, spin-polarised, light settings): 14 to 17 s each on 16 vCPUs (AMD EPYC).", "r²SCAN relaxation, 2 runs (4 atoms): 10 s (648 k-points, 6 steps) and 27 s (3,456 k-points, 5 steps) on 16 vCPUs (AMD EPYC).", "r²SCAN single point with band energies (4 atoms, 784 k-points, bands at 914 k-points): 11 s on 16 vCPUs (AMD EPYC).", "r²SCAN single point with density of states (4 atoms, 2,400 k-points): 21 s on 16 vCPUs (AMD EPYC).", "r²SCAN+SOC single point with density of states (4 atoms, 2,400 k-points): 55 s on 16 vCPUs (AMD EPYC).", "Together these used 50 vCPU-minutes."]}}